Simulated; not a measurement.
{"formula": "MgHgSn2As4", "space_group": "I-4", "property": "surface energy and band edges", "of": {"face": "(0 0 1)", "terminations": ["half a plane of As, with HgSn at 1.51 Å beneath it as cut", "half a plane of As, with MgSn at 1.47 Å beneath it as cut"]}, "method": {"name": "r²SCAN+rVV10 on a slab, with HSE06 for the band edges that are marked so", "program": "dft", "known_error": "In our tests on ten faces, ionisation energies were on average 0.4 eV off in HSE06 and 0.8 in r²SCAN, and up to 1.1 and 1.7 too low (MgO), and seven faces' affinities 0.3 and 0.4 eV off on average, and up to 0.9 and 1.2; the surface energy is untested."}, "notes": ["The cut leaves half of one plane on each side, and a face that ends in a whole plane can have very different values.", "The cut breaks 5.4 Sn–As (2.61 Å), 2.7 Hg–As (2.65 Å) and 2.7 Mg–As (2.60 Å) bonds per nm², for the two new faces together.", "The slab's two sides differ, so its energy and stress are their means, and any pair of numbers is in the order of the terminations.", "The slab is bare and stoichiometric. A learned potential (PET-OMat) chose its cut and starting positions, from which r²SCAN+rVV10 relaxed it, with its middle held. A reconstruction may have been missed.", "The remaining notes are on the crystal's structure and ground state.", "The ground state's two gaps alone don't show whether spin–orbit coupling has inverted the bands."], "caution": "Some of these results are doubtful; see the notes after them.", "structure": {"cell": {"a": 6.095, "c": 11.921}, "sites": [["Mg", "2a", 0, 0, 0], ["Hg", "2c", 0, 0.5, 0.25], ["Sn", "2b", 0, 0, 0.5], ["Sn", "2d", 0, 0.5, 0.75], ["As", "8g", 0.2467, 0.2518, 0.8766]], "relaxed_in": "r²SCAN+rVV10", "starting_structure": "a calculated one from the Open Quantum Materials Database", "slab": {"atoms": 64, "thickness_A": 23.8, "surface_cell": {"a": 6.1, "b": 12.19, "gamma": 90.0}}}, "values": {"mean_surface_energy_J_per_m2": 0.73, "ionisation_energy_eV": [5.06, 5.18], "electron_affinity_eV": [4.89, 5.01], "ionisation_energy_hse06_eV": [5.19, 5.32], "electron_affinity_hse06_eV": [4.73, 4.87], "mean_tensile_surface_stress_averaged_over_directions_N_per_m": 1.0, "outer_atoms_move_out_from_slab_middle_A": [{"As": 0.07}, {"As": 0.14}]}, "ground_state": {"method": "r²SCAN+rVV10", "program": "dft", "energy_above_hull_meV_per_atom": 13, "magnetic_order": "none"}, "notes_on_the_results": {"notes": ["Relaxing forms new As–As bonds of 2.47 Å.", "It moves Sn atoms by up to 1.3 Å, so the values are of a face that has rearranged, and may no longer end as it was cut.", "The values leave out spin–orbit coupling, which takes the crystal's gap from 0.17 to 0.08 eV, and can move both band edges. If it inverts the bands, the real face may have states that cross the gap.", "Another cut of this face, which the learned potential puts about as low or lower, wasn't calculated to the end or failed a check.", "The remaining notes are on the crystal's structure and ground state.", "In r²SCAN+rVV10, a gap as narrow as this crystal's is often half the real one, or less."]}, "run_times": {"this_property": ["The learned potential PET-OMat, first guess at the structure, which DFT may not use (8 atoms): 10 s on 4 vCPUs (AMD EPYC).", "The learned potential PET-OMat, screening and relaxations of candidate slabs, 4 runs (at most 128 atoms): from 28 s (1 face) to 4.3 min (14 faces) on 16 vCPUs, summing to 7.5 min.", "r²SCAN+rVV10 single point, 23 runs: from 20 s (24 atoms, 9 k-points, cell with vacuum) to 6.3 min (64 atoms, 40 k-points, cell with vacuum) on 16 vCPUs (AMD EPYC), summing to 41 min.", "r²SCAN+rVV10 single point, 3 runs: from 16 s (8 atoms, 128 k-points) to 49 s (24 atoms, 16 k-points, cell with vacuum) on 4 vCPUs, summing to 97 s.", "r²SCAN+rVV10 relaxation in a fixed cell, 6 runs (cell with vacuum): from 71 s (40 atoms, 9 k-points, 6 steps) to 7.3 min (64 atoms, 20 k-points, 7 steps) on 16 vCPUs (AMD EPYC), summing to 19 min.", "r²SCAN+rVV10 relaxation in a fixed cell (24 atoms, 9 k-points, cell with vacuum, 5 steps): 5 s on one H100 GPU.", "HSE06 single point (8 atoms, 75 k-points): 11 s on 16 vCPUs (AMD EPYC).", "HSE06 single point with band energies (8 atoms, 75 k-points, bands at 3 k-points): 36 s on 16 vCPUs (AMD EPYC).", "r²SCAN+rVV10 single point with band energies (8 atoms, 75 k-points, bands at 1 k-point): 12 s on 4 vCPUs (AMD EPYC).", "r²SCAN+rVV10 single point with band energies, 2 runs (cell with vacuum): 96 s (40 atoms, 16 k-points, bands at 20 k-points) and 5.6 min (64 atoms, 15 k-points, bands at 17 k-points) on 16 vCPUs (AMD EPYC).", "HSE06 single point, 2 runs (48 atoms, 6 k-points, cell with vacuum): 40 to 43 min each on 32 vCPUs (AMD EPYC).", "HSE06 single point (24 atoms, 9 k-points, cell with vacuum): 11 min on 16 vCPUs (AMD EPYC).", "Together these used 67 vCPU-hours and 5 s of an H100.", "These runs were for 5 cuts of its faces together."]}}